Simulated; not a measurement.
{"formula": "CHAgO2", "space_group": "Pccn", "property": "effective masses", "method": {"name": "r²SCAN+rVV10 without spin–orbit coupling or phonons, as the bare bands' conductivity masses, averaged over each edge's carriers at 300 K", "program": "The DFT code and BoltzTraP2 26.3.1", "known_error": "In our tests against HSE06 with spin–orbit coupling, r²SCAN's mean masses were 8% off for the electrons of 12 semiconductors and 13% off for the holes of nine, which were mostly too light."}, "notes": ["A carrier's mass is the harmonic mean over directions.", "The distance to the next band is the least at one k-point, among the states within 0.1 eV of the edge.", "Coordinates of k are in the reciprocal axes of the conventional cell.", "The remaining notes are on the crystal's structure and ground state.", "r²SCAN+rVV10 puts Cu's and Ag's filled d levels too high, so such a compound's gap is typically 0.8 to 1.5 eV too narrow, and can close."], "values": {"electron_mass_mₑ": 2.0, "electron_masses_by_direction_mₑ": {"along b": 1.3, "along a": 2.1, "along c": 3.3}, "electron_density_of_states_mass_mₑ": 3.0, "effective_density_of_conduction_states_at_300_K_per_cm3": 1.3e+20, "conduction_bottom_at": "near k = (0, 0, 0.27)", "distance_to_the_next_conduction_band_eV": 0.14, "hole_mass_mₑ": 2.4, "hole_masses_by_direction_mₑ": {"along b": 2.1, "along c": 2.2, "along a": 2.9}, "hole_density_of_states_mass_mₑ": 5.8, "effective_density_of_valence_states_at_300_K_per_cm3": 3.5e+20, "valence_top_at": "zone-boundary point k = (0.5, 0.5, 0)", "distance_to_the_next_valence_band_eV": 0.0}, "structure": {"cell": {"a": 6.695, "b": 10.389, "c": 6.544}, "sites": [["Ag", "8e", 0.1069, 0.1143, 0.0424], ["H", "8e", 0.1396, 0.6508, 0.0348], ["C", "8e", 0.098, 0.6185, 0.88], ["O", "8e", 0.0147, 0.1919, 0.7221], ["O", "8e", 0.1665, 0.5126, 0.8213]], "relaxed_in": "r²SCAN+rVV10", "starting_structure": "a calculated one from the Materials Cloud three-dimensional crystals database, as copied in the data set Massive Atomic Diversity"}, "ground_state": {"method": "r²SCAN+rVV10", "program": "dft", "energy_above_hull_meV_per_atom": 232, "magnetic_order": "none"}, "notes_on_the_results": {"notes": ["Two bands meet at the valence top, to within 5 meV."]}, "run_times": {"this_property": ["r²SCAN+rVV10 single point with band energies, 7 runs (40 atoms, 24 k-points): from 6 s (bands at 2 k-points) to 1.7 min (bands at 203 k-points) on 16 vCPUs, summing to 4.9 min.", "BoltzTraP2, band interpolation and Boltzmann transport (40 atoms, 8 bands, 631 irreducible k-points): 12 s on 4 vCPUs (AMD EPYC).", "Together these used 79 vCPU-minutes."]}}